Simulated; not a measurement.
{"formula": "Sc4Co2Ag", "space_group": "R-3m", "property": "orbital make-up of the electronic states", "method": {"name": "r²SCAN, with Löwdin's projections of the states", "program": "our DFT code", "known_error": "In our tests on 61 crystals, our DFT code and VASP agreed within 0.05 eV on a centre and 1 point on a share nine times in ten, but another choice of orbitals often changes a share by 10 to 60% of itself, and typically moves a centre by 0.1 eV, or by 0.3 for an early metal's d and 0.7 for a metal's p."}, "notes": ["Our DFT code projects the states on free atoms' orbitals, made orthogonal by Löwdin's method, and our own script averages over energy, so counts and shares are approximate.", "A shell's centre is the mean energy of the middle 80% of its filled states, over all its element's atoms, and its marks are the means around their 10% and 90% points. Its count includes its share of the bonds, so a formally empty shell has one too.", "Energies are from the Fermi level, and states are counted down to −12 eV, or −17 for Sc 3d. A shell may have gaps between its marks, so its centre is a mean and needn't be a level. Weight in a distant band can pull a mark far out, and the centre too.", "Densities of states are of both spins, and are converged to about 5%, except beside narrow peaks and in dips. Those at the Fermi level are averaged over about 0.1 eV, so beside a steep edge they take in its tail.", "The rest of the states lies in shells that aren't named, such as most elements' outer s, or in no orbital, as between the atoms. Most metals' empty p shells aren't projected on, so their neighbours' counts and shares take in part of that weight.", "The d shell of Sc is wide enough to take in part of the neighbours' states, so its weight in the filled states and at the Fermi level can be too high.", "The remaining notes are on the crystal's structure and ground state.", "r²SCAN puts the magnetic metals Cr, Fe and Co too low in energy beside many of their compounds, so one that has been made can seem unstable, most of all where that element is among its competing phases.", "r²SCAN can give a metal moments that are too large, or that the real one lacks, and can choose the wrong order."], "caution": "The crystal's structure or ground state is in some doubt; see the notes after the results.", "values": {"filled_shells": {"Sc 3d": {"electrons_per_atom": 1.9, "centre_eV": -1.51, "lower_mark_eV": -3.7, "upper_mark_eV": -0.3}, "Co 3d": {"electrons_per_atom": 8.0, "centre_eV": -1.71, "lower_mark_eV": -2.5, "upper_mark_eV": -0.9}, "Ag 4d": {"electrons_per_atom": 9.7, "centre_eV": -5.7, "lower_mark_eV": -5.9, "upper_mark_eV": -5.2}}, "states_at_the_fermi_level_per_eV_per_atom": 0.6, "mean_states_per_eV_per_atom_in_ranges_from_the_fermi_level": {"−1.5 to 0 eV": 1.15, "−0.3 to 0 eV": 0.62, "0 to 0.3 eV": 0.61, "0 to 1.5 eV": 0.93}, "shares_at_the_fermi_level_percent": {"Sc 3d": 56, "Co 3d": 12, "Ag 4d": 1, "the rest": 31}, "states_at_the_fermi_level_per_eV_per_atom_of_its_element": {"Sc 3d": 0.59, "Co 3d": 0.26, "Ag 4d": 0.052}}, "structure": {"cell": {"a": 4.543, "c": 21.599}, "sites": [["Sc", "6c", 0, 0, 0.1322], ["Sc", "6c", 0, 0, 0.3846], ["Co", "6c", 0, 0, 0.2538], ["Ag", "3a", 0, 0, 0]], "relaxed_in": "r²SCAN", "starting_structure": "a guess, made by putting other elements into a known structure and scaling its cell"}, "ground_state": {"method": "r²SCAN", "program": "our DFT code", "energy_above_hull_meV_per_atom": 148, "magnetic_order": "antiferromagnetic"}, "notes_on_the_results": {"notes": ["Within 1.5 eV of the Fermi level the density of states, per eV and atom and averaged over about 0.1 eV, is highest (2.50) at −1.35 eV. It stays above half of that from −2.43 to −1.12 eV, which reaches beyond those 1.5 eV. Within 1.5 eV of the Fermi level it is lowest (0.60) at the Fermi level.", "The remaining notes are on the crystal's structure and ground state.", "In its magnetic order, a distortion strains the crystal by up to 0.3% and shifts atoms by up to 0.01 Å, which is averaged out in the structure that is given."]}, "run_times": {"this_property": ["Our DFT code, r²SCAN single point with density of states (14 atoms, 320 k-points, 2,025-point k-mesh for the density of states, spin-polarised): 7.5 min on 16 vCPUs (AMD EPYC)."]}}